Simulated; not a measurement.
{"formula": "Cs2MgPd3F12", "space_group": "R-3m", "property": "electric field gradients and quadrupole couplings", "method": {"name": "r²SCAN", "program": "dft", "known_error": "In our tests on 74 crystals, none a known magnet or with a U, 83 quadrupole couplings lay typically 10% from the measured ones, but small ones can be far off, and in four salts with nearly degenerate d orbitals Fe's Mössbauer splittings were mostly 1.6 to 3 times too large."}, "notes": ["The gradients are for atoms at rest. Vzz is the tensor's principal value of largest size. A coupling is the size of eQVzz/h, for the isotope's tabulated quadrupole moment Q (Stone, IAEA, INDC(NDS)-0833, 2021). A site's number counts its element's sites in the structure's order.", "The remaining notes are on the crystal's structure and ground state.", "Without a U, r²SCAN can turn an insulating oxide or halide with moments into a metal.", "r²SCAN can give a metal moments that are too large, or that the real one lacks, and can choose the wrong order."], "caution": "Some of these results are doubtful; see the notes after them.", "structure": {"cell": {"a": 7.657, "c": 17.861}, "sites": [["Cs", "6c", 0, 0, 0.3665], ["Mg", "3a", 0, 0, 0], ["Pd", "9d", 0.5, 0, 0.5], ["F", "18h", 0.1318, 0.8682, 0.1966], ["F", "18h", 0.1257, 0.8743, 0.941]], "relaxed_in": "r²SCAN", "starting_structure": "a calculated one from the Alexandria database"}, "values": {"sites": {"Cs": {"Vzz_1e21_V_per_m2": 2.79, "asymmetry": 0.04, "isotope": "133Cs", "quadrupole_coupling_size_MHz": 0.231, "highest_NQR_line_MHz": 0.049}, "Mg": {"Vzz_1e21_V_per_m2": 1.05, "asymmetry": 0.17, "Vzz_axis": "at 85° to its shortest bond (to F)", "isotope": "25Mg", "quadrupole_coupling_size_MHz": 5.08, "highest_NQR_line_MHz": 1.51}, "Pd": {"Vzz_1e21_V_per_m2": null}, "F1": {"Vzz_1e21_V_per_m2": 17.1, "asymmetry": 0.43}, "F2": {"Vzz_1e21_V_per_m2": 18.0, "asymmetry": 0.14}}}, "ground_state": {"method": "r²SCAN", "program": "dft", "energy_above_hull_meV_per_atom": 31, "magnetic_order": "antiferromagnetic", "kind_of_order_is_decided_in_this_method": false}, "notes_on_the_results": {"notes": ["In 10²¹ V/m², Vzz comes out as +19.6 (asymmetry 0.01) at Pd. That isn't given as a value, since it's what is left of large parts that cancel, on which our codes have disagreed.", "At Cs, F1 and F2, a coarser mesh of k-points may change the gradient by up to a quarter, or by 0.04 × 10²¹ V/m² where it is small.", "The gradients are those of the magnetic state, whose order, uneven filling of the orbitals or slight distortion can give a site a gradient or an asymmetry that the structure's symmetry forbids. Where it makes a site's atoms differ, the largest is given. Vzz runs from +7.8 to +19.6 at Pd, from +14.6 to +17.1 at F1 and from +12.5 to +18.0 at F2. An NQR line leaves out the hyperfine field of that order, which would split it.", "The remaining notes are on the crystal's structure and ground state.", "The magnetic order is undecided, since the lowest states are too close to rank with confidence.", "In its magnetic order, a distortion strains the crystal by up to 1.9% and shifts atoms by up to 0.09 Å, which is averaged out in the structure that is given."]}, "run_times": {"this_property": ["r²SCAN single point with electric field gradients, 2 runs (36 atoms, spin-polarised): 85 s (98 k-points) and 2.2 min (192 k-points) on 16 vCPUs (Intel Xeon)."]}}